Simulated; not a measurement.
{"formula": "KNaWO2F4", "space_group": "P4/nmm", "property": "effective masses", "method": {"name": "r²SCAN without spin–orbit coupling or phonons, as the bare bands' conductivity masses, averaged over each edge's carriers at 300 K", "program": "The DFT code and BoltzTraP2 26.3.1"}, "notes": ["A carrier's mass is the harmonic mean over directions.", "The distance to the next band is the least at one k-point, among the states within 0.1 eV of the edge.", "Values are capped at 50 mₑ. A heavier mass is only rough, and the interpolation's noise can make it far too light.", "The remaining notes are on the crystal's structure and ground state.", "The gap in r²SCAN is typically 20 to 30% too narrow, by our tests."], "caution": "Some of these results are doubtful; see the notes after them.", "structure": {"origin_choice": 2, "cell": {"a": 5.966, "c": 8.293}, "sites": [["K", "2a", 0.75, 0.25, 0], ["Na", "2c", 0.25, 0.25, 0.2729], ["W", "2c", 0.25, 0.25, 0.7564], ["O", "2c", 0.25, 0.25, 0.5437], ["O", "2c", 0.25, 0.25, 0.9791], ["F", "8j", 0.0216, 0.0216, 0.765]], "relaxed_in": "r²SCAN", "starting_structure": "a calculated one from the Materials Project"}, "values": {"electron_mass_mₑ": 12, "electron_masses_by_direction_mₑ": {"in the ab plane": 8.1, "along c": "over 50"}, "electron_density_of_states_mass_mₑ": 15, "effective_density_of_conduction_states_at_300_K_per_cm3": 1.5e+21, "conduction_bottom_at": "Γ", "distance_to_the_next_conduction_band_eV": 0.0, "hole_mass_mₑ": 6.3, "hole_masses_by_direction_mₑ": {"in the ab plane": 30, "along c": 2.5}, "hole_density_of_states_mass_mₑ": 10, "effective_density_of_valence_states_at_300_K_per_cm3": 8.1e+20, "valence_top_at": "Γ", "distance_to_the_next_valence_band_eV": 0.0}, "ground_state": {"method": "r²SCAN", "program": "dft", "energy_above_hull_meV_per_atom": 148, "magnetic_order": "none"}, "notes_on_the_results": {"notes": ["Electrons, whose edge lies at Γ: 8.07 mₑ in the ab plane and over 47000 along c, with a harmonic mean of 12.1. Their density-of-states mass, with all bands and valleys, is 15.3 mₑ. Two bands meet at the edge, to within 5 meV."], "on_the_method": {"known_error": "We have no test on bands as narrow as its electrons' and holes', whose masses depend strongly on the functional, and whose real carriers often hop as small polarons."}}, "run_times": {"this_property": ["r²SCAN single point with band energies, 2 runs (18 atoms, 36 k-points): 9 s (bands at 1 k-point) and 13 s (bands at 30 k-points) on 4 vCPUs (AMD EPYC).", "r²SCAN single point with band energies, 3 runs (18 atoms, 36 k-points): from 14 s (bands at 156 k-points) to 18 s (bands at 320 k-points) on 16 vCPUs (AMD EPYC), summing to 49 s.", "BoltzTraP2, band interpolation and Boltzmann transport (18 atoms, 8 bands, 154 irreducible k-points): 3 s on 4 vCPUs (AMD EPYC).", "Together these used 15 vCPU-minutes."]}}